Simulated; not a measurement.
{"material": "Pmmn RuB₂(001) on I4/mcm Mo₅Ge₃(110)", "family": "joints between two conductors", "design": {"substrate": "Mo5Ge3", "film": "RuB2", "fit": 1}, "method": "One abrupt interface between two stoichiometric slabs in vacuum, at 0 K, with the film strained to the substrate. Each crystal was relaxed beforehand in r²SCAN+rVV10 in VASP. The learned potential PET-MAD ranked its faces and endings, and with D3 chose the arrangement, and but for a ferromagnet set the film's thinning and inner displacements and each slab's far face, which DFT holds as they are. r²SCAN+rVV10 in our DFT code (PAW, 480 eV, dipole correction) relaxed up to 6 Å on each side of the interface, and the same atoms of each slab alone, for up to three pairs of endings. The values are those of the pair with the highest work of separation less what its two cuts cost in the potential.", "check_against_measurements": {"summary": "The works were compared with published values for 30 pairs. The 6 pairs of solid elements, whose values rest on estimated surface energies, were 0.27 J/m² off (root mean square), but the 24 of a metal on a carbide, nitride or boride, mostly measured as liquid drops and then raised by 28% (the median by which the solid metals' calculated surface energies exceed their liquids' measured surface tensions), were 1.3 J/m² too high on average, and their differences hardly beat predicting none (1.15 against 1.26 J/m²). The work functions of 41 faces, nearly all of elements, were 0.31 eV off, and 0.11 eV too low on average. Works between other compounds, and the distance, are unchecked. About a fifth of the library was added after this comparison: most of its magnets, ordered alloys and semimetals, every crystal of over 24 atoms, and those with Pr, Nd or a noble gas.", "properties": {"work of separation": {"bar": "missed, with an error in a change of 1.18 J/m², against a bar of 0.45 and 1.44 for predicting no change", "least_change_taken_as_resolved": "1.45 J/m²"}, "contact potential": {"bar": "missed, with an error in a change of 0.41 eV, against a bar of 0.30 and 0.82 for predicting no change", "least_change_taken_as_resolved": "0.45 eV"}}}, "known_limit": "Where a line on other endings gives only their values, their warnings weren't printed. Such an ending may have a field, charge in its bands, next to no gap or rearranged atoms, as about half of those in a test of junctions did.", "warnings": ["Nothing tests whether the two crystals would react, or whether this interface could be grown. Other faces, endings or oxygen contents can give very different values."], "substrate": {"formula": "Mo5Ge3", "space_group": "I4/mcm", "lattice_lengths_A": [9.832, 9.832, 4.953], "face": "(110)", "cells_in_the_ending": 1, "outer_planes_before_relaxing": "Mo₂Ge, Mo₂ at 1.1 Å, Mo₂Ge₂ at 2.4 Å", "bare_work_function_eV": 4.53}, "film": {"formula": "RuB2", "space_group": "Pmmn", "lattice_lengths_A": [2.861, 4.645, 4.038], "face": "(001)", "cells_in_the_ending": 1, "outer_planes_before_relaxing": "Ru, B₂ at 0.8 Å, B₂ at 2.0 Å, Ru at 2.8 Å", "bare_work_function_eV": 3.67}, "fit": "5 cells of RuB₂(001) on 2 of Mo₅Ge₃(110), with [2-10] along [1-1-1], in 68.9 Å² and 154 atoms; the film is strained by +4.3% and −0.6% in the plane and −0.5% along its normal", "values": {"work_of_separation_J_per_m2": 4.26, "shortest_distance_across_A": 2.26, "contact_potential_eV": -0.86}, "standard_errors": {}, "definitions": {"work_of_separation_J_per_m2": "The energy to part the interface into two relaxed slabs, with the film still strained.", "shortest_distance_across_A": "The shortest distance between an atom of the substrate and one of the film.", "contact_potential_eV": "The film's work function less the substrate's, on the bare faces that join."}, "search": ["the learned potential PET-MAD, with D3's dispersion, relaxed 30 placings of 3 pairs of endings, and has a work of separation of 4.44 J/m² for this one", "Mo₅Ge₃ ends, before relaxing and in one cell of its face, in Mo₂Ge, Mo₂ at 1.1 Å, Mo₂Ge₂ at 2.4 Å", "RuB₂ ends, before relaxing and in one cell of its face, in Ru, B₂ at 0.8 Å, B₂ at 2.0 Å, Ru at 2.8 Å"], "other_endings": ["in the same DFT with Mo₅Ge₃ ending in Ge, Mo₂Ge at 1.1 Å, Mo₂ at 2.1 Å, which ranks 0.99 J/m² behind: contact potential −1.17 eV and work of separation 3.23 J/m²"], "bonding": "shortest distance across 2.26 Å (B–Mo, the film's atom first); contacts within 1.17 times their covalent radii and 0.7 Å of both atoms' shortest: B–Mo 17.4 per nm² at 2.26–2.68 Å, Ru–Ge 5.8 per nm² at 2.31–2.59 Å, Ru–Mo 20.3 per nm² at 2.66–3.00 Å", "structure": {"cell_A": [[-2.476, 6.952, 0.0], [-9.906, 0.0, 0.0], [0.0, 0.0, 38.4]], "symbols": "Ge Ge Mo Mo Ge Mo Mo Mo Mo Ge Ge Mo Mo Ge Mo Mo Ge Ge Mo Mo Ge Mo Mo Mo Mo Ge Ge Mo Mo Ge Mo Mo Ge Ge Mo Mo Ge Mo Mo Mo Mo Ge Ge Mo Mo Ge Mo Mo Ge Ge Mo Mo Ge Mo Mo Mo Mo Ge Ge Mo Mo Ge Mo Mo Ru B B B B Ru Ru B B B B Ru Ru B B B B Ru Ru B B B B Ru Ru B B B B Ru Ru B B B B Ru Ru B B B B Ru Ru B B B B Ru Ru B B B B Ru Ru B B B B Ru Ru B B B B Ru Ru B B B B Ru Ru B B B B Ru Ru B B B B Ru Ru B B B B Ru", "substrate_atoms": 64, "positions_from_the_learned_potential_A": [[-6.2, 0.0, 6.74], [-11.15, 6.95, 6.74], [-2.48, 4.86, 7.86], [-2.48, 2.09, 7.86], [-9.9, 3.47, 7.71], [-9.91, 1.11, 8.84], [-9.9, 5.84, 8.85], [-11.13, 3.48, 10.18], [-3.73, 3.48, 10.18], [-2.48, 5.84, 10.21], [-2.48, 1.12, 10.21], [-9.91, 5.88, 11.56], [-9.91, 1.07, 11.56], [-9.91, 3.48, 12.52], [-2.48, 2.13, 12.6], [-2.48, 4.82, 12.6], [-11.14, 6.95, 13.66], [-8.67, 6.95, 13.66], [-9.91, 4.86, 14.68], [-9.91, 2.1, 14.68], [-2.53, 3.48, 14.76], [-2.51, 1.07, 15.8], [-2.49, 5.89, 15.79], [-3.73, 3.45, 17.16], [-11.14, 3.48, 16.95], [-9.84, 5.74, 17.15], [-9.98, 1.22, 17.15], [-2.42, 6.03, 18.36], [-2.57, 1.05, 18.64], [-2.07, 3.76, 19.22], [-10.31, 1.86, 19.76], [-9.49, 5.14, 19.75], [-1.24, 0.0, 6.74], [-6.2, 6.95, 6.74], [-7.43, 4.86, 7.86], [-7.43, 2.09, 7.86], [-4.95, 3.47, 7.71], [-4.95, 1.11, 8.84], [-4.95, 5.84, 8.85], [-6.18, 3.48, 10.18], [-8.68, 3.48, 10.18], [-7.43, 5.84, 10.21], [-7.43, 1.12, 10.21], [-4.95, 5.88, 11.56], [-4.95, 1.07, 11.56], [-4.95, 3.48, 12.52], [-7.43, 2.13, 12.6], [-7.43, 4.82, 12.6], [-6.19, 6.95, 13.66], [-3.71, 6.95, 13.66], [-4.96, 4.83, 14.76], [-4.95, 2.12, 14.76], [-7.37, 3.48, 14.76], [-7.41, 1.06, 15.78], [-7.4, 5.88, 15.8], [-8.67, 3.47, 16.95], [-6.18, 3.5, 17.17], [-4.94, 5.83, 17.24], [-4.96, 1.12, 17.24], [-7.33, 5.9, 18.64], [-7.49, 0.92, 18.35], [-7.85, 3.18, 19.22], [-5.3, 2.11, 19.73], [-4.6, 4.82, 19.73], [-5.45, 2.06, 31.66], [-3.56, 2.99, 30.99], [-6.36, 3.9, 31.0], [-4.53, 1.79, 29.86], [-6.37, 2.33, 29.86], [-2.73, 2.76, 28.97], [-5.45, 2.06, 27.8], [-3.62, 3.01, 26.94], [-6.3, 3.89, 26.94], [-4.56, 1.8, 25.85], [-6.34, 2.32, 25.85], [-2.73, 2.76, 25.0], [-5.45, 2.05, 23.84], [-3.65, 3.03, 22.99], [-6.26, 3.88, 22.99], [-4.61, 1.76, 21.86], [-6.27, 2.33, 21.84], [-2.83, 2.67, 21.11], [-9.91, 3.45, 31.66], [-8.01, 4.39, 30.99], [-10.82, 5.29, 31.0], [-8.99, 3.18, 29.86], [-10.83, 3.72, 29.86], [-7.18, 4.15, 28.97], [-9.91, 3.45, 27.8], [-8.08, 4.4, 26.94], [-10.75, 5.28, 26.94], [-9.02, 3.19, 25.85], [-10.8, 3.71, 25.85], [-7.19, 4.14, 25.0], [-9.91, 3.45, 23.77], [-8.08, 4.41, 22.95], [-10.78, 5.26, 22.92], [-9.04, 3.2, 21.74], [-10.76, 3.68, 21.73], [-7.08, 4.26, 21.11], [-4.46, 4.84, 31.66], [-2.56, 5.78, 30.99], [-5.37, 6.68, 31.0], [-3.54, 4.57, 29.86], [-5.38, 5.11, 29.86], [-11.64, 5.54, 28.97], [-4.46, 4.84, 27.8], [-2.63, 5.79, 26.94], [-5.31, 6.67, 26.94], [-3.57, 4.58, 25.85], [-5.35, 5.1, 25.85], [-11.65, 5.53, 25.0], [-4.46, 4.86, 23.84], [-2.67, 5.82, 22.96], [-5.28, 6.68, 22.9], [-3.64, 4.58, 21.84], [-5.3, 5.15, 21.86], [-11.78, 5.56, 21.06], [-8.92, 6.23, 31.66], [-4.55, 0.21, 30.99], [-7.35, 1.12, 31.0], [-8.0, 5.96, 29.86], [-9.84, 6.5, 29.86], [-6.19, 6.93, 28.97], [-8.92, 6.23, 27.8], [-4.61, 0.23, 26.94], [-7.29, 1.11, 26.94], [-8.03, 5.97, 25.85], [-9.81, 6.49, 25.85], [-6.2, 6.92, 24.99], [-8.92, 6.21, 23.8], [-4.63, 0.23, 22.9], [-7.24, 1.08, 22.96], [-8.12, 5.97, 21.71], [-9.83, 6.39, 21.78], [-6.19, 6.94, 20.99], [-0.99, 0.67, 31.66], [-9.0, 1.6, 30.99], [-1.9, 2.51, 31.0], [-9.98, 0.4, 29.86], [-1.91, 0.94, 29.86], [-8.18, 1.37, 28.97], [-1.0, 0.67, 27.8], [-9.07, 1.62, 26.94], [-1.84, 2.5, 26.94], [-10.01, 0.41, 25.85], [-1.89, 0.93, 25.85], [-8.18, 1.36, 25.0], [-0.98, 0.7, 23.8], [-9.03, 1.64, 22.92], [-1.83, 2.49, 22.95], [-9.99, 0.51, 21.77], [-1.78, 0.95, 21.7], [-8.03, 1.32, 21.06]], "relaxed_positions_A": [[-6.2, 0.0, 6.74], [-11.15, 6.95, 6.74], [-2.48, 4.86, 7.86], [-2.48, 2.09, 7.86], [-9.9, 3.47, 7.71], [-9.91, 1.11, 8.84], [-9.9, 5.84, 8.85], [-11.13, 3.48, 10.18], [-3.73, 3.48, 10.18], [-2.48, 5.84, 10.21], [-2.48, 1.12, 10.21], [-9.91, 5.88, 11.56], [-9.91, 1.07, 11.56], [-9.91, 3.48, 12.52], [-2.48, 2.13, 12.6], [-2.48, 4.82, 12.6], [-11.14, 6.95, 13.66], [-8.67, 6.95, 13.66], [-9.92, 4.88, 14.69], [-9.89, 2.07, 14.69], [-2.53, 3.47, 14.77], [-2.52, 1.04, 15.84], [-2.49, 5.92, 15.81], [-3.73, 3.46, 17.14], [-11.14, 3.5, 16.96], [-9.82, 5.7, 17.16], [-10.0, 1.24, 17.16], [-2.39, 6.06, 18.34], [-2.54, 1.05, 18.63], [-2.15, 3.76, 19.2], [-10.27, 1.99, 19.77], [-9.54, 4.97, 19.77], [-1.24, 0.0, 6.74], [-6.2, 6.95, 6.74], [-7.43, 4.86, 7.86], [-7.43, 2.09, 7.86], [-4.95, 3.47, 7.71], [-4.95, 1.11, 8.84], [-4.95, 5.84, 8.85], [-6.18, 3.48, 10.18], [-8.68, 3.48, 10.18], [-7.43, 5.84, 10.21], [-7.43, 1.12, 10.21], [-4.95, 5.88, 11.56], [-4.95, 1.07, 11.56], [-4.95, 3.48, 12.52], [-7.43, 2.13, 12.6], [-7.43, 4.82, 12.6], [-6.19, 6.95, 13.66], [-3.71, 6.95, 13.66], [-4.97, 4.85, 14.77], [-4.94, 2.1, 14.77], [-7.38, 3.48, 14.77], [-7.41, 1.03, 15.81], [-7.39, 5.91, 15.84], [-8.68, 3.45, 16.96], [-6.18, 3.49, 17.14], [-4.95, 5.81, 17.27], [-4.95, 1.14, 17.27], [-7.36, 5.89, 18.63], [-7.52, 0.89, 18.33], [-7.76, 3.19, 19.2], [-5.31, 2.1, 19.76], [-4.6, 4.84, 19.76], [-5.45, 2.08, 31.68], [-3.55, 3.01, 31.02], [-6.36, 3.92, 31.02], [-4.53, 1.8, 29.88], [-6.37, 2.35, 29.88], [-2.72, 2.77, 28.99], [-5.45, 2.07, 27.82], [-3.62, 3.03, 26.97], [-6.29, 3.9, 26.97], [-4.56, 1.82, 25.87], [-6.34, 2.33, 25.87], [-2.72, 2.78, 25.02], [-5.45, 2.06, 23.86], [-3.66, 3.04, 23.01], [-6.25, 3.89, 23.01], [-4.61, 1.79, 21.88], [-6.26, 2.34, 21.86], [-2.81, 2.68, 21.13], [-9.9, 3.47, 31.68], [-8.01, 4.4, 31.02], [-10.81, 5.31, 31.02], [-8.99, 3.19, 29.88], [-10.82, 3.74, 29.88], [-7.18, 4.16, 28.99], [-9.91, 3.46, 27.82], [-8.07, 4.42, 26.97], [-10.75, 5.29, 26.97], [-9.02, 3.21, 25.87], [-10.8, 3.72, 25.87], [-7.19, 4.15, 25.02], [-9.91, 3.47, 23.8], [-8.09, 4.43, 22.97], [-10.78, 5.29, 22.94], [-9.06, 3.23, 21.76], [-10.76, 3.7, 21.75], [-7.1, 4.26, 21.13], [-4.45, 4.86, 31.68], [-2.56, 5.79, 31.02], [-5.36, 6.7, 31.02], [-3.54, 4.58, 29.88], [-5.37, 5.13, 29.88], [-11.64, 5.55, 28.99], [-4.46, 4.86, 27.82], [-2.63, 5.81, 26.97], [-5.3, 6.68, 26.97], [-3.57, 4.6, 25.87], [-5.35, 5.11, 25.87], [-11.64, 5.55, 25.01], [-4.46, 4.87, 23.86], [-2.68, 5.84, 22.97], [-5.27, 6.69, 22.93], [-3.65, 4.59, 21.86], [-5.3, 5.14, 21.88], [-11.8, 5.53, 21.06], [-8.91, 6.25, 31.68], [-4.54, 0.23, 31.02], [-7.35, 1.14, 31.02], [-8.0, 5.97, 29.88], [-9.83, 6.52, 29.88], [-6.19, 6.94, 28.99], [-8.92, 6.25, 27.82], [-4.61, 0.25, 26.97], [-7.28, 1.12, 26.97], [-8.03, 5.99, 25.87], [-9.81, 6.5, 25.87], [-6.19, 6.94, 25.01], [-8.92, 6.23, 23.81], [-4.64, 0.24, 22.93], [-7.23, 1.09, 22.97], [-8.17, 5.97, 21.66], [-9.85, 6.4, 21.76], [-6.19, 6.94, 21.02], [-0.99, 0.69, 31.68], [-9.0, 1.62, 31.02], [-1.9, 2.53, 31.02], [-9.98, 0.41, 29.88], [-1.91, 0.96, 29.88], [-8.17, 1.38, 28.99], [-0.99, 0.68, 27.82], [-9.07, 1.64, 26.97], [-1.84, 2.51, 26.97], [-10.01, 0.43, 25.87], [-1.88, 0.94, 25.87], [-8.17, 1.38, 25.01], [-0.99, 0.7, 23.81], [-9.04, 1.64, 22.94], [-1.82, 2.5, 22.97], [-9.96, 0.54, 21.76], [-1.74, 0.96, 21.66], [-8.02, 1.4, 21.05]], "largest_force_eV_per_A": 0.04}, "run_times": ["structure search with the learned potential PET-MAD and D3 (154 atoms): 269 s on 16 vCPUs (AMD EPYC).", "r²SCAN+rVV10 relaxation of a slab in our DFT code, 5 runs (64 to 154 atoms): 54 to 368 s each on 16 vCPUs (AMD EPYC).", "r²SCAN+rVV10 single point of a slab in our DFT code, 2 runs (154 atoms): 231 to 233 s each on 60 vCPUs (AMD EPYC).", "r²SCAN+rVV10 single point of a slab in our DFT code, 3 runs (64 to 90 atoms): 95 to 118 s each on 16 vCPUs (AMD EPYC, Intel Xeon)."]}